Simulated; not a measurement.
{"formula": "GdFe3(BO3)4", "space_group": "R32", "property": "the elastic constants, and the bulk, shear and Young's moduli, in a hybrid", "method": {"name": "small strains in a hybrid, starting from the crystal as relaxed in r²SCANh", "program": "dft", "run_in": "r²SCANh", "as_run": ["The DFT code strained the relaxed crystal in r²SCANh. Its stresses aren't corrected for its coarse k-mesh, since we make no such correction for a magnetic insulator."], "by_quantity": ["bulk modulus: r²SCANh, Hill's mean"], "in_general": "The crystal is strained slightly along each independent direction, in the hybrid that relaxed it and its own magnetic order. Each cell's atoms are relaxed on a coarse k-mesh, and r²SCAN's change of stress on a fine one corrects for that, except in a magnetic or correlated insulator, or where a strain nearly closes r²SCAN's gap. The moduli are Hill's means at 0 K. The DFT code relaxes the crystal and each strained cell's atoms, and gives the stresses. Our own scripts combine them and fit the constants."}, "notes": ["The DFT code strained the relaxed crystal in r²SCANh. Its stresses aren't corrected for its coarse k-mesh, since we make no such correction for a magnetic insulator."], "values": {"bulk_modulus_in_GPa": 187, "shear_modulus_in_GPa": 60, "Young's_modulus_in_GPa": 164}, "structure": {"cell": {"a": 9.547, "c": 7.571}, "sites": [["Gd", "3a", 0, 0, 0], ["Fe", "9d", 0.5491, 0, 0], ["B", "3b", 0, 0, 0.5], ["B", "9e", 0.4485, 0, 0.5], ["O", "9e", 0.592, 0, 0.5], ["O", "9e", 0.856, 0, 0.5], ["O", "18f", 0.0244, 0.2119, 0.1829]], "relaxed_in": "r²SCANh", "starting_structure": "a measured one from the Crystallography Open Database"}, "notes_on_the_results": {"notes": ["Elastic constants in GPa (atoms relaxed under strains of about 1%, x along a and y in the plane of a and b): C₁₁ = 346, C₁₂ = 195, C₁₃ = 114, C₃₃ = 221, C₄₄ = 51.8, C₁₄ = 28.8.", "A polycrystal, by Hill's mean: bulk modulus 187 GPa, shear modulus 60.4 GPa, Young's modulus 164 GPa, Poisson's ratio 0.35."]}, "run_times": {"this_calculation": ["r²SCANh relaxation in a fixed cell for the elastic constants, 5 runs (40 atoms, 3×3×3 k-mesh, spin-polarised): from 70 s (2 steps) to 2.6 min (5 steps) on 32 vCPUs, summing to 8.9 min."]}}